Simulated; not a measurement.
{"material": "amorphous Al oxynitride with 43% N", "nominal_atomic_percent": {"Al": 44.75, "N": 23.76, "O": 31.49}, "how_its_cells_were_made": "The learned potential PET-MAD-S 1.6 cooled 6 melts of about 98 atoms (starting temperature 3400 to 4100 K) at 76 to 270 K/ps, with its pressure corrected to DFT's, to 45% of their starting temperature, and then to 300 K in a few ps. VASP, in r²SCAN+rVV10 without spin, then relaxed each glass's atoms and volume at 0 K. Springs kept the hot anions from pairing. So fast a quench leaves more disorder than a real glass has, and the composition may really crystallise or unmix.", "cell": "Number 2 of 6. One cell's values scatter about the glass's.", "atoms_in_the_cell": {"Al": 46, "N": 24, "O": 33}, "structure": {"method": "A learned potential's quench, last relaxed in r²SCAN+rVV10 by our DFT code.", "cubic_cell_side_angstrom": 10.403, "positions_angstrom": {"Al": [[1.45, 10.25, 1.25], [4.51, 5.12, 4.58], [7.36, 1.27, 3.05], [6.02, 4.13, 1.33], [4.16, 9.87, 3.35], [10.3, 2.68, 0.48], [9.16, 0.81, 8.39], [6.7, 6.05, 9.24], [5.59, 2.47, 3.96], [2.34, 6.96, 9.46], [4.65, 8.45, 7.86], [6.43, 7.03, 2.07], [7.03, 8.9, 4.41], [2.74, 1.73, 10.15], [6.63, 3.78, 6.88], [4.08, 1.43, 7.32], [6.8, 9.31, 9.69], [2.57, 3.27, 5.05], [1.39, 9.64, 8.73], [7.44, 8.12, 7.03], [7.58, 1.62, 10.27], [2.03, 0.14, 5.59], [2.16, 3.88, 8.97], [5.26, 3.08, 8.96], [0.65, 7.31, 1.6], [8.71, 9.33, 1.76], [0.53, 1.89, 3.27], [8.52, 3.83, 2.96], [9.21, 7.15, 4.0], [8.73, 5.47, 0.46], [3.62, 6.35, 2.02], [6.94, 0.93, 6.56], [9.66, 8.18, 9.44], [1.64, 5.23, 6.93], [3.86, 7.82, 4.96], [5.2, 1.16, 1.16], [4.03, 9.03, 0.45], [3.33, 3.31, 2.36], [0.84, 8.97, 3.84], [1.51, 6.01, 4.48], [0.31, 8.13, 6.82], [7.08, 5.77, 4.65], [4.27, 5.61, 7.43], [9.35, 0.82, 4.95], [9.62, 3.99, 5.22], [9.28, 3.92, 8.33]], "N": [[2.29, 0.02, 10.04], [2.74, 9.23, 4.52], [0.53, 6.95, 3.34], [5.46, 10.08, 0.19], [3.47, 2.56, 8.71], [8.74, 5.27, 4.14], [4.43, 7.2, 6.55], [2.76, 5.49, 8.5], [6.91, 5.73, 0.76], [5.85, 2.17, 7.4], [6.41, 7.85, 8.55], [6.07, 2.63, 0.15], [5.75, 4.78, 8.29], [5.42, 0.85, 2.97], [1.02, 4.34, 5.36], [9.15, 2.4, 9.43], [3.26, 6.31, 3.87], [6.85, 3.19, 2.73], [0.96, 7.86, 8.76], [7.84, 8.0, 2.86], [0.2, 9.12, 1.92], [9.36, 2.53, 4.0], [4.12, 3.43, 4.0], [0.65, 0.46, 4.39]], "O": [[1.21, 9.8, 6.97], [5.86, 5.95, 3.41], [10.11, 10.05, 9.2], [3.42, 4.61, 6.16], [9.38, 4.02, 1.34], [6.9, 9.6, 6.18], [3.72, 8.07, 9.37], [8.46, 5.29, 9.1], [8.48, 3.87, 6.73], [9.07, 8.03, 7.68], [4.22, 10.11, 7.42], [5.28, 8.67, 4.09], [2.87, 1.69, 5.96], [0.47, 1.4, 1.57], [7.51, 0.39, 8.9], [0.61, 4.15, 8.05], [8.18, 10.32, 3.91], [1.82, 3.03, 3.21], [3.6, 1.97, 1.25], [2.23, 6.79, 0.91], [6.05, 4.71, 5.54], [4.81, 7.57, 1.47], [8.26, 8.71, 0.11], [1.53, 3.13, 0.01], [7.48, 7.31, 5.43], [3.1, 9.65, 1.91], [1.27, 6.78, 6.15], [4.18, 4.67, 1.5], [8.84, 1.0, 6.66], [9.95, 8.46, 5.13], [6.81, 1.81, 5.02], [9.88, 6.76, 0.41], [8.05, 0.73, 1.41]]}}, "density": {"method": "The volume that VASP's r²SCAN+rVV10 gave after the learned potential's quench.", "known_error": "It was 4% from the measured density (root mean square) in 45 oxide glasses and dense films.", "g_per_cm3": 3.1}, "thermal_conductivity": {"method": "Calculated by the harmonic theory of Allen and Feldman, in r²SCAN+rVV10 without spin, by our plane-wave PAW DFT code. That relaxed the cell's atoms again at its volume, to 0.003 eV/Å, and found its force constants by perturbation theory, at 500 eV and Γ. They were interpolated to 4×4×4 wavevectors, with the long-ranged forces of the Born charges. A mode's diffusivity sums its couplings to the others by the heat flux, and we gave that sum's delta function a Gaussian's standard deviation of 1.6 meV, which is four spacings of the lower half of the modes. The modes have Bose–Einstein statistics, and the structure is frozen at every temperature. Anharmonicity, the long free paths of sound waves, any electrons' heat and a film's interfaces are left out.", "known_error": "It usually reads low, and it failed its check on films. For about 55 bulk oxide glasses at room temperature, it gave a median 0.8 of the measured value, and 0.65 to 1.1 for eight in ten. About a quarter of those were measured as diffusivities, which we multiplied by our own heat capacities. For 19 oxide and nitride films the median was 0.8 too, but that range was 0.5 to 1.6, and it predicted the changes between one laboratory's films no better than assuming none. In–Zn and In–Ga–Zn oxides read 0.45 to 0.75, and no oxide of Hf or Zr could be checked. Other temperatures are nearly unchecked, and the cold values can be much lower still, as Si₃N₄'s was at 100 K.", "cautions": ["Some of these results are doubtful; see the notes after them."], "at_300_k_w_per_m_k": 1.66, "along_x_y_and_z_at_300_k_w_per_m_k": [1.66, 1.6, 1.73], "by_temperature_w_per_m_k": {"100 K": 0.603, "150 K": 0.99, "200 K": 1.29, "250 K": 1.5, "300 K": 1.66, "400 K": 1.87, "500 K": 1.98, "600 K": 2.05}, "notes_on_the_results": {"cautions": ["In this cell, halving or doubling the Gaussian changes the value at 100 K by 14%."]}}, "dielectric_response": {"method": "Perturbation theory in r²SCAN+rVV10 by our DFT code, on a shifted 2×2×2 mesh, with the ions' part from the harmonic modes at Γ. One soft mode can dominate that part in a cell.", "known_error": "These weren't themselves checked against measurements. In 356 oxide cells both constants were a median 2% above those of a method in VASP, whose static constant erred by about 25% against measured oxides. That one was 1.6 to 1.8 times too high for five of nine films with much La or Zr, and only 0.4 to 0.6 of the four highest measured constants, those of Nb₂O₅, SrTa₂O₆, LaLuO₃ and a bismuth borate.", "electronic_dielectric_constant": 3.45, "static_dielectric_constant": 9.13, "mean_born_charges_e": {"Al": 2.66, "N": -2.3, "O": -2.04}}, "notes_on_the_results": {"remarks": ["1 of the 6 melts showed Bragg peaks at first, and ended amorphous only when cooled again, faster."]}, "run_times": ["r²SCAN+rVV10 relaxation, perturbation theory with a field and Allen–Feldman sums in our DFT code (103 atoms): 315 s on 16 vCPUs (AMD EPYC)."]}